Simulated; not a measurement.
{"formula": "CrFeP2", "space_group": "Pmc2_1", "property": "electric field gradients and quadrupole couplings", "method": {"name": "r²SCAN", "program": "dft", "known_error": "In our tests on 74 crystals, none a known magnet or with a U, 83 quadrupole couplings lay typically 10% from the measured ones, but small ones can be far off, and in four salts with nearly degenerate d orbitals Fe's Mössbauer splittings were mostly 1.6 to 3 times too large."}, "notes": ["The gradients are for atoms at rest. Vzz is the tensor's principal value of largest size. A coupling is the size of eQVzz/h, for the isotope's tabulated quadrupole moment Q (Stone, IAEA, INDC(NDS)-0833, 2021). A site's number counts its element's sites in the structure's order.", "The gradients are those of the magnetic state, whose order, uneven filling of the orbitals or slight distortion can give a site a gradient or an asymmetry that the structure's symmetry forbids. Where it makes a site's atoms differ, the largest is given. An NQR line leaves out the hyperfine field of that order, which would split it.", "The remaining notes are on the crystal's structure and ground state.", "r²SCAN puts the magnetic metals Cr, Fe and Co too low in energy beside many of their compounds, so one that has been made can seem unstable, most of all where that element is among its competing phases.", "r²SCAN can give a metal moments that are too large, or that the real one lacks, and can choose the wrong order."], "caution": "Some of these results are doubtful; see the notes after them.", "values": {"sites": {"Cr": {"Vzz_1e21_V_per_m2": 5.0, "asymmetry": 0.47, "Vzz_axis": "along a", "isotope": "53Cr", "quadrupole_coupling_size_MHz": 18.1, "highest_NQR_line_MHz": 9.4}, "Fe": {"Vzz_1e21_V_per_m2": -4.87, "asymmetry": 0.72}, "P1": {"Vzz_1e21_V_per_m2": -4.94, "asymmetry": 0.11}, "P2": {"Vzz_1e21_V_per_m2": -4.36, "asymmetry": 0.47}}}, "structure": {"cell": {"a": 3.062, "b": 5.92, "c": 5.298}, "sites": [["Cr", "2a", 0, 0.0483, 0], ["Fe", "2b", 0.5, 0.4465, 0.0116], ["P", "2a", 0, 0.3234, 0.3158], ["P", "2b", 0.5, 0.1921, 0.6941]], "relaxed_in": "r²SCAN", "starting_structure": "a calculated one from the Materials Project"}, "ground_state": {"method": "r²SCAN", "program": "dft", "energy_above_hull_meV_per_atom": 40, "magnetic_order": "antiferromagnetic"}, "notes_on_the_results": {"notes": ["By Löwdin's projections, Cr's d orbitals hold 5.33 electrons, and dxy + dx²−y² − (dxz + dyz)/2 − dz² is +0.15, with z along the axis of Vzz. These counts move charge from anions to cations, so they compare only between sites with like neighbours, and to about 0.03 electron. A positive imbalance makes Vzz more positive, but uneven p orbitals, which aren't counted, often outweigh it.", "At Fe, P1 and P2, a coarser mesh of k-points may change the gradient by up to a quarter, or by 0.04 × 10²¹ V/m² where it is small."]}, "run_times": {"this_property": ["r²SCAN single point with electric field gradients, 2 runs (16 atoms, spin-polarised): 33 s (462 k-points) and 88 s (960 k-points) on 16 vCPUs (AMD EPYC).", "r²SCAN single point (16 atoms, 462 k-points, spin-polarised): 58 s on 16 vCPUs (AMD EPYC).", "Together these used 48 vCPU-minutes."]}}